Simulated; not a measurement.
{"material": "amorphous Al₆₅Ta₃₅ oxide", "nominal_atomic_percent": {"Al": 22.81, "O": 64.91, "Ta": 12.28}, "how_its_cells_were_made": "The learned potential PET-MAD-S 1.6 cooled 6 melts of about 98 atoms (starting temperature 3900 to 4300 K) at 87 to 94 K/ps, with its pressure corrected to DFT's, to 45% of their starting temperature, and then to 300 K in a few ps. VASP, in r²SCAN+rVV10 without spin, then relaxed each glass's atoms and volume at 0 K. Springs kept the hot anions from pairing. So fast a quench leaves more disorder than a real glass has, and the composition may really crystallise or unmix.", "cell": "Number 1 of 6. One cell's values scatter about the glass's.", "atoms_in_the_cell": {"Al": 22, "O": 63, "Ta": 12}, "structure": {"method": "A learned potential's quench, last relaxed in r²SCAN+rVV10 by our DFT code.", "cubic_cell_side_angstrom": 10.478, "positions_angstrom": {"Al": [[4.63, 1.52, 6.71], [5.49, 8.99, 6.57], [3.07, 10.35, 1.75], [3.42, 3.94, 5.57], [4.81, 7.36, 4.38], [6.01, 3.28, 8.87], [2.63, 5.53, 3.01], [8.73, 8.79, 2.54], [7.49, 0.29, 7.53], [6.44, 2.65, 1.56], [6.3, 2.73, 4.33], [0.95, 0.47, 9.55], [3.44, 2.8, 2.54], [0.51, 8.52, 1.03], [8.44, 5.58, 9.55], [9.6, 2.27, 0.81], [7.82, 7.05, 6.98], [3.48, 4.92, 10.37], [9.59, 6.13, 5.15], [8.25, 0.07, 0.35], [6.84, 8.48, 9.03], [9.65, 9.38, 5.55]], "O": [[9.34, 9.21, 0.91], [7.41, 4.39, 8.7], [4.95, 8.31, 8.27], [5.05, 7.97, 2.72], [6.11, 6.34, 7.0], [3.53, 10.38, 8.96], [5.63, 2.8, 0.02], [5.99, 5.65, 1.33], [0.59, 1.16, 5.07], [2.18, 4.9, 9.19], [5.77, 0.24, 6.84], [4.56, 0.66, 0.89], [9.55, 9.84, 3.78], [7.64, 7.44, 2.77], [7.19, 3.65, 2.89], [2.35, 1.45, 2.87], [3.48, 8.75, 0.74], [3.24, 3.29, 0.75], [6.22, 8.08, 0.13], [7.28, 2.14, 7.95], [0.65, 6.8, 0.49], [2.16, 0.84, 0.41], [4.91, 2.9, 5.6], [3.11, 0.77, 6.29], [3.85, 6.78, 9.77], [8.01, 7.1, 8.82], [10.23, 7.62, 2.62], [9.06, 5.47, 3.59], [4.09, 8.03, 5.9], [3.44, 5.81, 1.48], [8.6, 5.37, 0.83], [8.86, 0.08, 6.52], [4.12, 10.19, 3.22], [7.65, 3.14, 5.5], [8.97, 7.72, 5.68], [7.12, 8.71, 7.25], [1.77, 2.09, 8.86], [10.16, 2.81, 7.36], [3.53, 5.52, 6.35], [3.21, 4.06, 3.8], [5.84, 5.88, 4.21], [0.09, 3.56, 0.16], [10.11, 1.89, 2.43], [9.84, 0.93, 10.19], [1.08, 4.91, 2.58], [8.54, 5.43, 6.42], [0.83, 0.08, 7.83], [9.84, 5.05, 8.6], [5.13, 2.48, 2.78], [4.81, 4.77, 8.95], [6.09, 8.75, 4.82], [0.82, 6.05, 5.54], [2.14, 3.27, 6.54], [6.56, 0.98, 4.25], [2.99, 6.89, 4.06], [4.58, 2.26, 8.32], [2.46, 7.5, 7.75], [7.89, 1.83, 0.92], [0.97, 8.82, 5.57], [1.4, 9.63, 2.21], [7.43, 10.15, 9.3], [1.23, 9.13, 9.93], [7.28, 9.95, 1.99]], "Ta": [[3.76, 1.67, 10.06], [10.2, 5.89, 1.83], [7.12, 5.66, 2.88], [2.09, 7.4, 5.82], [3.0, 8.66, 9.32], [4.47, 6.32, 7.81], [8.41, 3.55, 7.11], [5.93, 9.99, 3.38], [1.46, 1.46, 6.74], [0.62, 0.64, 3.28], [4.89, 7.25, 1.04], [0.75, 3.82, 8.91]]}}, "density": {"method": "The volume that VASP's r²SCAN+rVV10 gave after the learned potential's quench.", "known_error": "It was 4% from the measured density (root mean square) in 45 oxide glasses and dense films.", "g_per_cm3": 5.45}, "thermal_conductivity": {"method": "Calculated by the harmonic theory of Allen and Feldman, in r²SCAN+rVV10 without spin, by our plane-wave PAW DFT code. That relaxed the cell's atoms again at its volume, to 0.003 eV/Å, and found its force constants by perturbation theory, at 500 eV and Γ. They were interpolated to 4×4×4 wavevectors, with the long-ranged forces of the Born charges. A mode's diffusivity sums its couplings to the others by the heat flux, and we gave that sum's delta function a Gaussian's standard deviation of 1.4 meV, which is four spacings of the lower half of the modes. The modes have Bose–Einstein statistics, and the structure is frozen at every temperature. Anharmonicity, the long free paths of sound waves, any electrons' heat and a film's interfaces are left out.", "known_error": "It usually reads low, and it failed its check on films. For about 55 bulk oxide glasses at room temperature, it gave a median 0.8 of the measured value, and 0.65 to 1.1 for eight in ten. About a quarter of those were measured as diffusivities, which we multiplied by our own heat capacities. For 19 oxide and nitride films the median was 0.8 too, but that range was 0.5 to 1.6, and it predicted the changes between one laboratory's films no better than assuming none. In–Zn and In–Ga–Zn oxides read 0.45 to 0.75, and no oxide of Hf or Zr could be checked. Other temperatures are nearly unchecked, and the cold values can be much lower still, as Si₃N₄'s was at 100 K.", "at_300_k_w_per_m_k": 0.86, "along_x_y_and_z_at_300_k_w_per_m_k": [0.884, 0.801, 0.895], "by_temperature_w_per_m_k": {"100 K": 0.362, "150 K": 0.54, "200 K": 0.677, "250 K": 0.781, "300 K": 0.86, "400 K": 0.964, "500 K": 1.03, "600 K": 1.06}}, "dielectric_response": {"method": "Perturbation theory in r²SCAN+rVV10 by our DFT code, on a shifted 2×2×2 mesh, with the ions' part from the harmonic modes at Γ. One soft mode can dominate that part in a cell.", "known_error": "These weren't themselves checked against measurements. In 356 oxide cells both constants were a median 2% above those of a method in VASP, whose static constant erred by about 25% against measured oxides. That one was 1.6 to 1.8 times too high for five of nine films with much La or Zr, and only 0.4 to 0.6 of the four highest measured constants, those of Nb₂O₅, SrTa₂O₆, LaLuO₃ and a bismuth borate.", "electronic_dielectric_constant": 3.39, "static_dielectric_constant": 10.7, "mean_born_charges_e": {"Al": 3.02, "O": -2.03, "Ta": 5.12}}, "run_times": ["r²SCAN+rVV10 relaxation, perturbation theory with a field and Allen–Feldman sums in our DFT code (97 atoms): 403 s on 16 vCPUs (AMD EPYC)."]}